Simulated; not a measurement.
{"formula": "CaTi2O4", "space_group": "Pnma", "property": "magnetic ground state among collinear orders", "method": {"name": "r²SCAN+U (U = 1.4 eV on Ti)", "program": "dft", "known_error": "On oxides and halides with a U in our tests, it told rightly whether a magnet has a net moment or is an antiferromagnet in 158 of 184, missed measured ordered moments by 0.3 μB on average, and gave an order to 10 of 11 that really have none. Its competing phases and elements may have used any of our builds. Put on one zero, their energies agreed within 0.13 meV per atom in nine of ten, but about one magnetic run in fifty ended in another state."}, "notes": ["The moments are spins alone, and a site's is that within a sphere whose radius is about 0.4 of its atom's shortest bond.", "A label such as Ti1 counts that element's sites, in the structure's order.", "A U can give moments to a compound with one d electron that really has none, as it does the metal SrVO₃, and VO₂, whose ions really pair."], "caution": "Some of these results are doubtful; see the notes after them.", "values": {"magnetic_order": "antiferromagnetic", "kind_of_order_is_decided_in_this_method": true, "net_moment_μB_per_formula_unit": 0.0, "site_moments_μB": {"Ti1": [0.66, -0.66], "Ti2": [0.66, -0.66]}, "list_of_orders": [{"order": "the ground state's order (spins opposed in all of the Ti1–Ti1 pairs at 3.12 Å, half at 3.14 Å, half of the Ti1–Ti2 pairs at 3.70 Å, none at 5.06 Å, none at 5.35 Å and none at 5.47 Å)", "energy_meV_per_magnetic_atom": -39}, {"order": "spins opposed in all of the Ti1–Ti1 pairs at 3.12 Å, half at 3.14 Å, half of the Ti1–Ti2 pairs at 3.70 Å, none at 5.06 Å, none at 5.35 Å and all at 5.47 Å", "energy_meV_per_magnetic_atom": -39}, {"order": "spins opposed in all of the Ti1–Ti1 pairs at 3.12 Å, half at 3.14 Å, half of the Ti1–Ti2 pairs at 3.70 Å, all at 5.06 Å, none at 5.35 Å and none at 5.47 Å", "energy_meV_per_magnetic_atom": -39}, {"order": "parallel spins", "energy_meV_per_magnetic_atom": 0}]}, "structure": {"cell": {"a": 9.303, "b": 3.085, "c": 10.815}, "sites": [["Ca", "4c", 0.2444, 0.25, 0.1518], ["Ti", "4c", 0.0684, 0.25, 0.3883], ["Ti", "4c", 0.0812, 0.25, 0.8942], ["O", "4c", 0.0855, 0.25, 0.5693], ["O", "4c", 0.2854, 0.25, 0.8329], ["O", "4c", 0.385, 0.25, 0.5279], ["O", "4c", 0.4807, 0.25, 0.278]], "relaxed_in": "r²SCAN+U (U = 1.4 eV on Ti)", "starting_structure": "a calculated one from the Alexandria database"}, "ground_state": {"method": "r²SCAN+U", "program": "dft", "energy_above_hull_meV_per_atom": 15}, "notes_on_the_results": {"notes": ["By their coarse meshes of k-points, the list's energies can be several meV off.", "The crystal lies 15 meV per atom above another structure of this formula, a measured one (COD 1008153) in space group Cmcm.", "Spins are opposed in all of the Ti1–Ti1 pairs at 3.08 Å and in all of the Ti2–Ti2 pairs at 3.08 Å. The spins form (010) layers 1.5 Å apart, two up and two down.", "This is the lowest state found from 53 collinear starts. The list's distances and energies, per Ti, are from rougher runs with fewer k-points, on the structure relaxed from parallel spins. With the two compared states relaxed and with the full k-points, this state lies 51 meV per Ti below parallel spins. The list leaves out further states, from −39 up.", "The electrons with a U may settle in several states, and this is the lowest that a search found in this cell. A run that starts from free atoms' orbitals, with high parallel spins, ends instead in another insulating state. That lies 3 meV per atom above the lowest state that a search of the orbitals finds, with both on a starting guess that a learned potential had relaxed and DFT hadn't."]}}